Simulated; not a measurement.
{"formula": "CaAl2F8", "space_group": "C2/c", "property": "Bader charges", "method": {"name": "r²SCAN, with Bader's analysis of the density", "program": "our DFT code", "known_error": "In our tests on over 100 crystals, our DFT code's and VASP's mean charges of an element differed by 0.01 e in the median, and by about 0.3 e at most, in perchlorates, where our DFT code's match a calculation with all the electrons."}, "notes": ["A Bader charge is not an oxidation state: in a salt it's usually smaller, and in an alloy it also counts how the atoms share the space.", "Our own script averages the atoms' charges, and gives any maximum of the density on a bond between two like atoms of a non-metal or metalloid to those atoms.", "The remaining notes are on the crystal's structure and ground state.", "The gap of a halide in r²SCAN is typically 25 to 35% too narrow, by our tests."], "structure": {"cell": {"a": 6.694, "b": 10.812, "c": 7.459, "beta": 91.68}, "sites": [["Ca", "4e", 0, 0.0345, 0.25], ["Al", "4c", 0.25, 0.25, 0], ["Al", "4e", 0, 0.3714, 0.25], ["F", "8f", 0.0374, 0.3518, 0.0103], ["F", "8f", 0.0793, 0.1218, 0.9674], ["F", "8f", 0.1915, 0.4751, 0.2866], ["F", "8f", 0.1925, 0.2387, 0.2417]], "relaxed_in": "r²SCAN", "starting_structure": "a calculated one from the Alexandria database"}, "values": {"mean_charges_e": {"Ca": 1.72, "Al": 2.64, "F": -0.87}, "mean_basin_volumes_Å3": {"Ca": 11.7, "Al": 3.1, "F": 14.5}}, "ground_state": {"method": "r²SCAN", "program": "our DFT code", "energy_above_hull_meV_per_atom": 72, "magnetic_order": "none"}, "run_times": {"this_property": ["Our DFT code, r²SCAN single point with Bader charges (22 atoms, 144 k-points): 9 s on 16 vCPUs (AMD EPYC)."]}}